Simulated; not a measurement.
{"series": "Permittivity and gap: perovskite SrTiO₃ with 1 Hf for Ti in 4 formula units, as a (110) film under biaxial strain", "what_changes": "the strain", "about": "These values are gathered from the members' own records, and the series may have further members that aren't given here. A pair of members is compared in the methods that have both. The methods disagree on it if two put it in opposite orders, each by more than any stated margin, and it's otherwise too close to tell if one is within that margin. Signs are counted likewise. A percentage is null where the mean size is within the margin. Agreement between methods doesn't show that they're right.", "quantities": [{"quantity": "1000 over the static permittivity normal to the film", "methods_and_checks": ["DFT in VASP at 0 K, in small ordered cells, from structures that the learned potential PET-MAD proposed. Each functional has its own relaxations. A ferroelectric cell's permittivity is that of one frozen domain. So a dopant or strain that makes it more polar can lower it here, and yet raise it at room temperature, by bringing the Curie point nearer. No such permittivity has a check against measurements. Of the checks against measurements that bear on such cells, r²SCAN+rVV10 passed 2 and missed 4, as the members' records say. It missed the check of changes with doping and alloying. A doped cell is one arrangement in one shape of cell, either of which can decide the sign of a change. Undoped SrTiO₃ is slightly ferroelectric here in r²SCAN+rVV10 and PBEsol, but not in the LDA, so a change that undoes this can raise its permittivity. The real crystal isn't polar even when cold, because of its ions' quantum motion, which is left out here."], "members": [{"member": "−2%", "note": "By formal charges, its ions' shifts give a polarisation in µC/cm² of 8.2 in r²SCAN+rVV10, 9.3 in PBEsol and 6 in the LDA. Its own record lists a doubt.", "r²SCAN+rVV10": 14.9, "PBEsol": 15.5, "LDA": 9.1}, {"member": "0%", "note": "By formal charges, its ions' shifts give a polarisation in µC/cm² of 11.2 in r²SCAN+rVV10, 14 in PBEsol and 9.3 in the LDA. Its own record lists a doubt.", "r²SCAN+rVV10": 10.7, "PBEsol": 12.1, "LDA": 6.2}, {"member": "+2%", "note": "By formal charges, its ions' shifts give a polarisation in µC/cm² of 15.5 in r²SCAN+rVV10, 17.2 in PBEsol and 13.7 in the LDA. Its own record lists a doubt.", "r²SCAN+rVV10": 14.0, "PBEsol": 12.7, "LDA": 8.6}], "agreement": {"margin": 0.3, "all methods": {"on_each_member's_sign": {"agree": 3, "disagree": 0}, "on_each_pair's_order": {"agree": 3, "disagree": 0}}, "PBEsol against r²SCAN+rVV10": {"on_each_member's_sign": {"agree": 3, "disagree": 0}, "on_each_pair's_order": {"agree": 3, "disagree": 0}, "mean_difference": 0.233, "mean_absolute_difference_as_percent_of_the_mean_size": 8.3, "mean_absolute_difference_in_changes_between_members_as_percent_of_their_mean_size": 64.3}, "LDA against r²SCAN+rVV10": {"on_each_member's_sign": {"agree": 3, "disagree": 0}, "on_each_pair's_order": {"agree": 3, "disagree": 0}, "mean_difference": -5.23, "mean_absolute_difference_as_percent_of_the_mean_size": 39.6, "mean_absolute_difference_in_changes_between_members_as_percent_of_their_mean_size": 31.0}}}, {"quantity": "1000 over the mean static permittivity", "methods_and_checks": ["DFT in VASP at 0 K, in small ordered cells, from structures that the learned potential PET-MAD proposed. Each functional has its own relaxations. A ferroelectric cell's permittivity is that of one frozen domain. So a dopant or strain that makes it more polar can lower it here, and yet raise it at room temperature, by bringing the Curie point nearer. No such permittivity has a check against measurements. Of the checks against measurements that bear on such cells, r²SCAN+rVV10 passed 2 and missed 4, as the members' records say. It missed the check of changes with doping and alloying. A doped cell is one arrangement in one shape of cell, either of which can decide the sign of a change. Undoped SrTiO₃ is slightly ferroelectric here in r²SCAN+rVV10 and PBEsol, but not in the LDA, so a change that undoes this can raise its permittivity. The real crystal isn't polar even when cold, because of its ions' quantum motion, which is left out here."], "members": [{"member": "−2%", "note": "By formal charges, its ions' shifts give a polarisation in µC/cm² of 8.2 in r²SCAN+rVV10, 9.3 in PBEsol and 6 in the LDA. Its own record lists a doubt.", "r²SCAN+rVV10": 7.2, "PBEsol": 6.9, "LDA": 6.6}, {"member": "0%", "note": "By formal charges, its ions' shifts give a polarisation in µC/cm² of 11.2 in r²SCAN+rVV10, 14 in PBEsol and 9.3 in the LDA. Its own record lists a doubt.", "r²SCAN+rVV10": 11.0, "PBEsol": 12.7, "LDA": 7.7}, {"member": "+2%", "note": "By formal charges, its ions' shifts give a polarisation in µC/cm² of 15.5 in r²SCAN+rVV10, 17.2 in PBEsol and 13.7 in the LDA. Its own record lists a doubt.", "r²SCAN+rVV10": 15.4, "PBEsol": 14.1, "LDA": 10.4}], "agreement": {"margin": 0.4, "all methods": {"on_each_member's_sign": {"agree": 3, "disagree": 0}, "on_each_pair's_order": {"agree": 3, "disagree": 0}}, "PBEsol against r²SCAN+rVV10": {"on_each_member's_sign": {"agree": 3, "disagree": 0}, "on_each_pair's_order": {"agree": 3, "disagree": 0}, "mean_difference": 0.0333, "mean_absolute_difference_as_percent_of_the_mean_size": 9.8, "mean_absolute_difference_in_changes_between_members_as_percent_of_their_mean_size": 36.6}, "LDA against r²SCAN+rVV10": {"on_each_member's_sign": {"agree": 3, "disagree": 0}, "on_each_pair's_order": {"agree": 3, "disagree": 0}, "mean_difference": -2.97, "mean_absolute_difference_as_percent_of_the_mean_size": 26.5, "mean_absolute_difference_in_changes_between_members_as_percent_of_their_mean_size": 53.7}}}, {"quantity": "the permittivity between fields of ±1 MV/cm normal to the film", "methods_and_checks": ["DFT in VASP at 0 K, in small ordered cells, from structures that the learned potential PET-MAD proposed. Each functional has its own relaxations. Of the checks against measurements that bear on such cells, r²SCAN+rVV10 passed none and missed 1, as the members' records say. A doped cell is one arrangement in one shape of cell, either of which can decide the sign of a change."], "members": [{"member": "−2%", "note": "The field switches it in every functional. Its own record lists a doubt.", "r²SCAN+rVV10": 202.0, "PBEsol": 216.0, "LDA": 184.0}, {"member": "0%", "note": "The field switches it in every functional. Its own record lists a doubt.", "r²SCAN+rVV10": 207.0, "PBEsol": 232.0, "LDA": 208.0}, {"member": "+2%", "note": "The field switches it in PBEsol and the LDA. Its own record lists a doubt.", "r²SCAN+rVV10": 136.0, "PBEsol": 147.0, "LDA": 172.0}], "agreement": {"margin": 6.2, "all methods": {"on_each_member's_sign": {"agree": 3, "disagree": 0}, "on_each_pair's_order": {"agree": 2, "disagree": 0, "too_close_to_tell": 1}}, "PBEsol against r²SCAN+rVV10": {"on_each_member's_sign": {"agree": 3, "disagree": 0}, "on_each_pair's_order": {"agree": 2, "disagree": 0, "too_close_to_tell": 1}, "mean_difference": 16.7, "mean_absolute_difference_as_percent_of_the_mean_size": 9.2, "mean_absolute_difference_in_changes_between_members_as_percent_of_their_mean_size": 19.7}, "LDA against r²SCAN+rVV10": {"on_each_member's_sign": {"agree": 3, "disagree": 0}, "on_each_pair's_order": {"agree": 2, "disagree": 0, "too_close_to_tell": 1}, "mean_difference": 6.33, "mean_absolute_difference_as_percent_of_the_mean_size": 10.1, "mean_absolute_difference_in_changes_between_members_as_percent_of_their_mean_size": 76.1}}}, {"quantity": "the gap, in eV", "methods_and_checks": ["DFT in VASP at 0 K, in small ordered cells, from structures that the learned potential PET-MAD proposed. Each functional has its own relaxations, but for the hybrids and any G₀W₀, which are on the r²SCAN+rVV10 structures. Of the checks against measurements that bear on such cells, HSE06 passed 1 and missed none, as the members' records say. A doped cell is one arrangement in one shape of cell, either of which can decide the sign of a change."], "members": [{"member": "−2%", "note": "Its own record lists a doubt.", "r²SCAN+rVV10": 2.75, "PBEsol": 2.4, "LDA": 2.25, "HSE06": 3.9, "dielectric-dependent hybrid": 3.98}, {"member": "0%", "note": "Its own record lists a doubt.", "r²SCAN+rVV10": 2.65, "PBEsol": 2.34, "LDA": 2.17, "HSE06": 3.78, "dielectric-dependent hybrid": 3.89}, {"member": "+2%", "note": "Its own record lists a doubt.", "r²SCAN+rVV10": 2.77, "PBEsol": 2.43, "LDA": 2.2, "HSE06": 3.91, "dielectric-dependent hybrid": 4.05}], "agreement": {"margin": 0.02, "all methods": {"on_each_member's_sign": {"agree": 3, "disagree": 0}, "on_each_pair's_order": {"agree": 2, "disagree": 1}}, "PBEsol against r²SCAN+rVV10": {"on_each_member's_sign": {"agree": 3, "disagree": 0}, "on_each_pair's_order": {"agree": 2, "disagree": 0, "too_close_to_tell": 1}, "mean_difference": -0.333, "mean_absolute_difference_as_percent_of_the_mean_size": 12.2, "mean_absolute_difference_in_changes_between_members_as_percent_of_their_mean_size": 33.3}, "LDA against r²SCAN+rVV10": {"on_each_member's_sign": {"agree": 3, "disagree": 0}, "on_each_pair's_order": {"agree": 2, "disagree": 0, "too_close_to_tell": 1}, "mean_difference": -0.517, "mean_absolute_difference_as_percent_of_the_mean_size": 19.0, "mean_absolute_difference_in_changes_between_members_as_percent_of_their_mean_size": 75.0}, "HSE06 against r²SCAN+rVV10": {"on_each_member's_sign": {"agree": 3, "disagree": 0}, "on_each_pair's_order": {"agree": 2, "disagree": 0, "too_close_to_tell": 1}, "mean_difference": 1.14, "mean_absolute_difference_as_percent_of_the_mean_size": 41.9, "mean_absolute_difference_in_changes_between_members_as_percent_of_their_mean_size": 16.7}, "dielectric-dependent hybrid against r²SCAN+rVV10": {"on_each_member's_sign": {"agree": 3, "disagree": 0}, "on_each_pair's_order": {"agree": 2, "disagree": 0, "too_close_to_tell": 1}, "mean_difference": 1.25, "mean_absolute_difference_as_percent_of_the_mean_size": 45.9, "mean_absolute_difference_in_changes_between_members_as_percent_of_their_mean_size": 41.7}}}]}